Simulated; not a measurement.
{"formula": "Tl3BiPu2Se6", "space_group": "C2/m", "property": "band gap", "method": {"name": "HSE06, without phonons or spin–orbit coupling", "program": "dft", "known_error": "We have no test on such magnets, and in our tests on four magnetic dioxides of actinides HSE06 missed the measured gap by 0.3 eV on average."}, "notes": ["Whether the gap is direct is judged in the zone of the magnetic cell, which is twice as large as the crystal's primitive cell and folds its bands.", "Spin–orbit coupling, which is left out, may narrow or close this gap.", "In our tests on 266 insulators with bismuth, it took 0.45 eV off the gap in the median, and up to 1.7.", "HSE06 with spin–orbit coupling isn't set up here for magnets.", "The remaining notes are on the crystal's structure and ground state.", "A partly filled 5f shell has several states in r²SCAN, and a calculation can end in one that is up to 0.1 eV per atom above the lowest, with another gap and another ranking of the magnetic orders.", "r²SCAN puts the filled 5f levels of plutonium too high and the empty ones too low, so the real gap may be much wider than r²SCAN's.", "The ground state's band edges weren't searched for again with spin–orbit coupling, so its gap with that may be too wide. The ground state's two gaps alone don't show whether spin–orbit coupling has inverted the bands.", "r²SCAN+rVV10 can choose the wrong magnetic order, or give one to a crystal that really has none."], "caution": "The crystal's structure or ground state is in some doubt; see the notes after the results.", "structure": {"cell": {"a": 7.334, "b": 12.886, "c": 7.974, "beta": 108.27}, "sites": [["Tl", "2a", 0, 0, 0], ["Tl", "4g", 0, 0.3321, 0], ["Bi", "2d", 0, 0.5, 0.5], ["Pu", "4h", 0, 0.1663, 0.5], ["Se", "4i", 0.2341, 0, 0.7129], ["Se", "8j", 0.2382, 0.3328, 0.7108]], "relaxed_in": "r²SCAN+rVV10", "starting_structure": "a calculated one from the Alexandria database"}, "values": {"band_gap_eV": 1.45, "gap_type": "direct", "least_direct_gap_eV": 1.45, "band_gap_with_spin_orbit_eV": null}, "ground_state": {"method": "r²SCAN+rVV10", "program": "dft", "energy_above_hull_meV_per_atom": 2, "band_gap_eV": 0.77, "band_gap_with_spin_orbit_eV": 0.33, "magnetic_order": "antiferromagnetic"}, "notes_on_the_results": {"notes": ["The remaining notes are on the crystal's structure and ground state.", "The ground state's moments on plutonium are the spins alone, without the orbital moments that spin–orbit coupling brings. The real moments on plutonium, and their order, may be quite different, or they may vanish."]}, "run_times": {"this_property": ["HSE06 single point with band energies, 2 runs (24 atoms, 12 k-points, bands at 3 k-points, spin-polarised): 26 to 47 min each on 32 vCPUs (Intel Xeon).", "PBEsol+U single point, 2 runs (24 atoms, 4 k-points, spin-polarised): 59 s to 2.0 min each on 4 vCPUs (Intel Xeon).", "PBEsol+U search for the lowest filling of the orbitals (24 atoms, 4 k-points, spin-polarised, light settings): 9.9 min on 4 vCPUs (Intel Xeon).", "Together these used 40 vCPU-hours."]}}